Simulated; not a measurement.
{"formula": "Ni2IrSb", "space_group": "P4/mmm", "property": "plasma frequency and Fermi velocity", "method": {"name": "r²SCAN", "program": "The DFT code and BoltzTraP2 26.3.1", "known_error": "In our tests on 28 metals, its plasma frequencies missed the measured ones by 13% in the median and were mostly too high, most of all in the magnets Fe and FeSn, at 1.7 and 2.6 times the measured."}, "notes": ["BoltzTraP2 interpolated the bands from 322 irreducible k-points. The sums over the Fermi surface are at 300 K, without spin–orbit coupling. The plasma frequency is Drude's, unscreened. All electrons are taken to have one mean free path λ, which isn't calculated. Correlations that make electrons heavier are left out."], "values": {"plasma_frequency_eV": 3.73, "rms_fermi_velocity_1e5_m_per_s": 3.92, "resistivity_times_mean_free_path_1e-16_ohm_m2": 14.4, "lowest_plasma_frequency_eV": 2.75, "highest_plasma_frequency_eV": 4.13, "resistivity_times_mean_free_path_along_best_axis_1e-16_ohm_m2": 12.2, "resistivity_times_mean_free_path_along_worst_axis_1e-16_ohm_m2": 22.9}, "structure": {"cell": {"a": 3.825, "c": 3.728}, "sites": [["Ni", "2e", 0, 0.5, 0.5], ["Ir", "1a", 0, 0, 0], ["Sb", "1c", 0.5, 0.5, 0]], "relaxed_in": "r²SCAN", "starting_structure": "a calculated one from the Alexandria database"}, "ground_state": {"method": "r²SCAN", "program": "dft", "energy_above_hull_meV_per_atom": 112, "magnetic_order": "none"}, "notes_on_the_results": {"notes": ["The plasma frequency is 4.13 eV in the ab plane and 2.75 along c, with a root mean square of 3.73. On their own k-mesh, these sums have 0.47 states per eV and atom at the Fermi level.", "The resistivity times λ is 12.2 × 10⁻¹⁶ Ω m² in the ab plane and 22.9 along c, with a harmonic mean of 14.4."]}, "run_times": {"this_property": ["r²SCAN single point with band energies, 3 runs (4 atoms, 800 k-points): from 9 s (bands at 135 k-points) to 17 s (bands at 322 k-points) on 4 vCPUs, summing to 41 s.", "BoltzTraP2, band interpolation and Boltzmann transport, 2 runs (4 atoms, 5 bands): 6 s (322 irreducible k-points) and 9 s (135 irreducible k-points) on 4 vCPUs (AMD EPYC).", "Together these used 3.7 vCPU-minutes."]}}